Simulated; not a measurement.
{"formula": "Ho5Ni2Bi", "space_group": "I4/mcm", "property": "Bader charges", "method": {"name": "r²SCAN, with Bader's analysis of the density", "program": "our DFT code", "known_error": "In our tests on ten compounds of lanthanides with 4f in the core, our DFT code's charge on the lanthanide was 0.03 to 0.08 e higher than VASP's, and no other element's differed by more."}, "notes": ["A Bader charge is not an oxidation state: in a salt it's usually smaller, and in an alloy it also counts how the atoms share the space.", "Our own script averages the atoms' charges, and gives any maximum of the density on a bond between two like atoms of a non-metal or metalloid to those atoms.", "Electrons between the atoms, as in an electride, count as an atom's unless the density has a maximum there.", "The values leave out spin–orbit coupling.", "The remaining notes are on the crystal's structure and ground state.", "Ho is calculated as trivalent, with its 4f electrons held in the core, so their moment and levels are left out. Its PAW file is pslibrary's, regenerated with an added f projector that was set by agreement with VASP.", "The ground state's values with spin–orbit coupling are our DFT code's without it, plus the changes that VASP finds in r²SCAN, since our DFT code can't add it with our PAW files that hold 4f electrons in the core."], "values": {"mean_charges_e": {"Ho": 1.17, "Ni": -1.94, "Bi": -1.95}, "mean_basin_volumes_Å3": {"Ho": 20.3, "Ni": 25.5, "Bi": 40.7}}, "structure": {"cell": {"a": 7.623, "c": 13.315}, "sites": [["Ho", "4c", 0, 0, 0], ["Ho", "16l", 0.1552, 0.6552, 0.1334], ["Ni", "8h", 0.3678, 0.8678, 0], ["Bi", "4a", 0, 0, 0.25]], "relaxed_in": "r²SCAN", "starting_structure": "a calculated one from the Materials Project"}, "ground_state": {"method": "r²SCAN", "program": "our DFT code", "energy_above_hull_meV_per_atom": 17, "magnetic_order_without_4f_moments": "none"}, "run_times": {"this_property": ["Our DFT code, r²SCAN single point with Bader charges (16 atoms, 245 k-points): 62 s on 4 vCPUs (AMD EPYC)."]}}